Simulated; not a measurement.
{"material": "amorphous SiO₂/largely crystalline HfO₂ with an oxide layer of 75% Mg and 25% Ta", "family": "dipole layers between amorphous silica and largely crystalline hafnia", "design": {"dopant": "Mg", "codopant": "Ta", "share": 25}, "added_cations_1e14_per_cm2": {"Mg": 5.44, "Ta": 1.81}, "method": "Learned potentials made this structure. NEP89 quenched the two films, and PET-MAD relaxed them, and then, with every mass set to 25 u, melted the middle of the stack at 5000 K, held it at 3200 K for 4.5 ps, cooled it to 1400 K in 9 ps and then to 100 K, and relaxed it. r²SCAN at 500 eV (PAW, Γ point, dipole correction) then relaxed it for up to 12 steps, towards 0.12 eV/Å. Atoms tagged 0 stayed where the potentials put them, and those tagged 2 moved as one body. The undoped stacks' and crystalline oxides' values were calculated beforehand in the DFT code, with the same PAW files. A threshold shift is the vacuum step of a blank, which is the same stack with a layer of HfO₂, less this stack's.", "check_against_measurements": "This method missed its check: for six elements, differences between mean shifts were 0.32 V off, where 0.25 was allowed and predicting no change gives 0.44. That supports a large change's direction, and not its size. The other quantities are unchecked.", "limits": "There is no silicon channel, gate metal or fixed charge, and the layer was put at the interface by hand. The potentials have no explicit long-range electrostatics. PET-MAD's energies favour large dipoles more than r²SCAN's do, so it probably exaggerates differences between layers. The slab's free faces can set its gap. The melt's height is fixed by an assumed volume for each oxide, which the added thickness mostly repeats.", "note": "This is one small glass. Its step scatters from glass to glass by 0.6 to 1.2 V, depending on the layer, so only the mean of many is a prediction. A state's shares are as the DFT code divides it among the atoms, and another division would give other shares.", "zero_of_the_shifts": "The blank only adds HfO₂ to HfO₂, which should shift nothing, yet its vacuum step lies 0.26 ± 0.05 V from that of the stack with no layer, for an unknown cause. So the zero of these shifts is unsure by about that much, and those from the blank were mostly more negative than the measured ones.", "threshold_shift_of_all_cells_V": {"mean": -0.267, "standard_error": 0.081, "cells": 128, "mean_from_the_stack_with_no_layer": -0.003}, "r2SCAN": {"vacuum_step_hafnia_less_silica_eV": -2.538, "slab_gap_eV": 2.969, "highest_filled_state_shares": {"Si": 0.04, "O": 0.95, "Hf": 0.0, "Mg": 0.02, "Ta": 0.0}, "lowest_empty_state_shares": {"Si": 0.0, "O": 0.38, "Hf": 0.12, "Mg": 0.0, "Ta": 0.49}, "threshold_shift_V": 0.844, "largest_force_left_eV_per_angstrom": 0.1, "dopants": {"Mg": {"effective_coordination_number": 4.12, "oxygen_bond_angstrom": 1.999, "share_of_its_oxygens_on_Si": 0.71, "share_of_its_oxygens_on_Hf": 0.48}, "Ta": {"effective_coordination_number": 4.74, "oxygen_bond_angstrom": 1.899, "share_of_its_oxygens_on_Si": 0.0, "share_of_its_oxygens_on_Hf": 1.0}}, "Si_O_Si_bridges": 39, "oxygens_on_one_Si": 18, "O_O_bonds": 0}, "structure_from_the_learned_potentials": {"cell_angstrom": [10.5, 10.5, 29.0], "elements": "Si O O O O O Si O O O O O Si Si O Si O O O Si O O O Si O Si Si Si O O Si Si O Si Si Si O O O Si Si O Si O O Si O O O O O Si O Si O O O O Si O Si O Si O O O O O O O O O O O O O O O Hf Hf O O O O O Hf Hf Hf Hf O O O O O O O Hf O Hf Hf O Hf O Hf Hf O O O O O Hf O O O O O O Hf O O O Hf O O Hf Hf O Hf O O Hf O Hf Hf O Hf O O O O O O Hf Hf Mg Mg O O Ta O O Mg O Ta Mg O O Mg Mg O O O O", "tags": "1101111100111111100001001000011101100010000010000010101010100010111001111112221212212121112122112122222122211121121221121211111222122122111222111111111111111111111", "positions_angstrom": [[1.832, 3.972, 16.026], [1.491, 7.101, 16.347], [5.498, 1.942, 8.001], [5.183, 7.741, 12.018], [9.297, 5.067, 11.674], [1.939, 10.492, 10.901], [1.899, 6.054, 9.42], [1.275, 3.305, 17.348], [8.62, 5.064, 6.902], [3.021, 6.167, 8.208], [4.043, 7.267, 15.278], [0.993, 4.779, 9.332], [5.625, 9.016, 11.116], [6.777, 2.586, 14.676], [6.682, 5.706, 11.419], [8.248, 9.107, 12.436], [5.303, 3.19, 14.719], [2.45, 4.68, 5.999], [6.457, 4.384, 8.231], [3.416, 8.642, 6.463], [3.221, 0.674, 7.642], [8.317, 5.925, 9.434], [1.993, 8.897, 7.259], [6.089, 3.212, 7.179], [3.095, 5.062, 16.165], [8.752, 9.887, 7.524], [2.376, 6.126, 6.693], [6.188, 8.374, 8.014], [5.011, 3.895, 6.176], [3.823, 1.728, 10.123], [2.7, 5.442, 12.248], [3.302, 0.671, 11.262], [9.232, 0.253, 6.224], [8.251, 6.104, 11.097], [3.052, 6.723, 16.407], [0.744, 7.982, 7.785], [3.233, 3.182, 7.994], [9.786, 8.64, 7.696], [1.038, 7.469, 9.304], [7.53, 5.58, 8.018], [8.826, 3.444, 6.803], [0.48, 1.343, 7.842], [0.002, 1.269, 6.282], [3.533, 9.895, 5.432], [4.267, 5.363, 12.771], [3.462, 3.5, 6.395], [7.404, 2.807, 6.332], [4.726, 8.61, 7.396], [8.807, 0.345, 8.843], [3.287, 2.171, 5.488], [9.36, 10.269, 12.376], [3.953, 1.818, 8.543], [1.846, 6.401, 13.219], [2.821, 0.724, 6.035], [0.557, 1.892, 13.156], [9.991, 2.781, 5.875], [3.171, 1.538, 12.696], [9.069, 2.975, 8.345], [5.644, 6.283, 12.498], [6.768, 6.92, 7.596], [9.789, 1.638, 8.902], [0.836, 6.633, 6.855], [2.023, 2.553, 13.249], [7.237, 9.408, 7.35], [4.481, 10.091, 11.34], [10.16, 2.045, 10.398], [2.088, 3.944, 12.41], [3.229, 7.18, 5.782], [1.272, 0.677, 5.521], [8.538, 7.625, 11.751], [8.13, 3.459, 14.243], [5.986, 8.551, 9.607], [0.917, 5.227, 19.356], [6.605, 3.904, 18.703], [0.378, 8.884, 14.605], [10.044, 5.305, 23.518], [1.987, 5.311, 23.558], [7.555, 3.562, 21.75], [9.042, 4.556, 15.578], [0.839, 0.055, 23.138], [7.857, 8.943, 14.047], [10.081, 3.554, 21.561], [1.988, 8.804, 23.558], [8.971, 1.912, 19.66], [4.788, 5.317, 23.499], [0.103, 10.32, 19.519], [3.419, 8.809, 22.023], [0.167, 3.342, 19.15], [10.464, 6.923, 19.515], [5.929, 9.036, 19.198], [4.79, 1.816, 23.501], [4.012, 5.266, 19.758], [10.081, 7.056, 21.562], [4.83, 7.061, 21.541], [3.748, 7.335, 17.722], [0.996, 1.58, 19.433], [8.672, 5.312, 22.046], [2.104, 0.57, 15.673], [8.671, 1.812, 22.045], [0.839, 7.057, 23.14], [7.557, 7.064, 21.75], [6.08, 0.065, 23.133], [4.788, 8.814, 23.497], [3.929, 1.417, 16.042], [0.84, 3.556, 23.14], [2.301, 0.057, 21.74], [4.828, 3.56, 21.545], [9.086, 3.792, 17.618], [7.455, 5.456, 16.406], [5.987, 1.528, 19.248], [6.081, 3.563, 23.133], [9.37, 0.772, 15.253], [9.045, 7.006, 17.986], [7.228, 5.314, 23.562], [3.566, 1.808, 19.951], [2.303, 3.56, 21.743], [10.044, 8.813, 23.517], [0.59, 6.91, 14.587], [8.845, 5.325, 19.921], [1.99, 1.806, 23.557], [9.198, 6.361, 14.736], [6.081, 7.064, 23.13], [7.794, 0.039, 17.561], [3.974, 10.454, 17.487], [4.669, 7.205, 19.467], [4.659, 3.351, 19.274], [0.584, 4.731, 15.273], [3.42, 1.809, 22.026], [7.231, 1.816, 23.568], [7.553, 0.066, 21.751], [4.519, 0.061, 19.392], [7.228, 8.816, 23.563], [3.419, 5.312, 22.025], [7.581, 1.99, 18.235], [2.3, 7.059, 21.738], [8.671, 8.815, 22.044], [6.533, 6.7, 18.763], [8.896, 8.967, 19.857], [6.252, 6.165, 13.979], [4.828, 0.062, 21.544], [10.048, 1.806, 23.514], [10.079, 0.053, 21.559], [7.627, 8.633, 18.299], [7.29, 10.402, 15.459], [7.438, 7.214, 15.028], [0.338, 0.601, 11.527], [1.015, 8.589, 19.57], [5.285, 0.078, 15.352], [7.787, 5.366, 18.332], [3.575, 8.83, 19.982], [4.17, 2.802, 17.419], [4.742, 8.862, 16.336], [10.472, 9.968, 17.487], [0.412, 10.337, 15.748], [10.074, 4.057, 10.26], [6.776, 8.508, 16.382], [2.469, 2.939, 14.864], [4.759, 5.127, 14.776], [9.099, 1.524, 13.415], [7.096, 2.076, 16.22], [7.135, 1.249, 13.822], [2.778, 6.059, 10.792], [6.958, 9.7, 11.686]]}, "structure_after_r2SCAN": {"cell_angstrom": [10.5, 10.5, 29.0], "elements": "Si O O O O O Si O O O O O Si Si O Si O O O Si O O O Si O Si Si Si O O Si Si O Si Si Si O O O Si Si O Si O O Si O O O O O Si O Si O O O O Si O Si O Si O O O O O O O O O O O O O O O Hf Hf O O O O O Hf Hf Hf Hf O O O O O O O Hf O Hf Hf O Hf O Hf Hf O O O O O Hf O O O O O O Hf O O O Hf O O Hf Hf O Hf O O Hf O Hf Hf O Hf O O O O O O Hf Hf Mg Mg O O Ta O O Mg O Ta Mg O O Mg Mg O O O O", "tags": "1101111100111111100001001000011101100010000010000010101010100010111001111112221212212121112122112122222122211121121221121211111222122122111222111111111111111111111", "positions_angstrom": [[1.985, 3.676, 16.011], [1.657, 6.823, 16.359], [5.498, 1.942, 8.001], [5.276, 7.629, 12.068], [9.305, 4.922, 11.653], [2.05, 10.355, 10.861], [1.902, 6.038, 9.413], [1.429, 2.951, 17.307], [8.62, 5.064, 6.902], [3.021, 6.167, 8.208], [4.172, 6.957, 15.206], [1.0, 4.762, 9.316], [5.715, 8.896, 11.138], [6.921, 2.281, 14.645], [6.731, 5.616, 11.328], [8.381, 8.935, 12.389], [5.442, 2.88, 14.686], [2.45, 4.68, 5.999], [6.457, 4.384, 8.231], [3.416, 8.642, 6.463], [3.221, 0.674, 7.642], [8.373, 5.892, 9.397], [1.993, 8.897, 7.259], [6.089, 3.212, 7.179], [3.248, 4.758, 16.15], [8.752, 9.887, 7.524], [2.376, 6.126, 6.693], [6.188, 8.374, 8.014], [5.011, 3.895, 6.176], [3.872, 1.662, 10.121], [2.787, 5.273, 12.204], [3.403, 0.547, 11.223], [9.232, 0.253, 6.224], [8.308, 5.988, 11.043], [3.212, 6.414, 16.362], [0.744, 7.982, 7.785], [3.233, 3.182, 7.994], [9.786, 8.64, 7.696], [1.047, 7.457, 9.306], [7.53, 5.58, 8.018], [8.826, 3.444, 6.803], [0.48, 1.343, 7.842], [0.002, 1.269, 6.282], [3.533, 9.895, 5.432], [4.364, 5.178, 12.687], [3.462, 3.5, 6.395], [7.404, 2.807, 6.332], [4.726, 8.61, 7.396], [8.807, 0.345, 8.843], [3.287, 2.171, 5.488], [9.5, 10.087, 12.329], [3.953, 1.818, 8.543], [1.983, 6.188, 13.26], [2.821, 0.724, 6.035], [0.678, 1.71, 13.126], [9.991, 2.781, 5.875], [3.293, 1.372, 12.675], [9.069, 2.975, 8.345], [5.72, 6.132, 12.454], [6.768, 6.92, 7.596], [9.789, 1.638, 8.902], [0.836, 6.633, 6.855], [2.14, 2.373, 13.209], [7.237, 9.408, 7.35], [4.598, 9.997, 11.339], [10.207, 1.983, 10.4], [2.191, 3.769, 12.375], [3.229, 7.18, 5.782], [1.272, 0.677, 5.521], [8.654, 7.482, 11.687], [8.257, 3.175, 14.212], [6.022, 8.461, 9.616], [1.07, 4.88, 19.299], [6.764, 3.537, 18.688], [0.484, 8.602, 14.586], [10.217, 4.905, 23.461], [2.16, 4.911, 23.5], [7.728, 3.163, 21.692], [9.191, 4.245, 15.543], [1.012, -0.344, 23.081], [8.028, 8.686, 14.0], [10.254, 3.155, 21.504], [2.161, 8.404, 23.501], [9.13, 1.509, 19.62], [4.962, 4.917, 23.442], [0.244, 9.976, 19.45], [3.592, 8.41, 21.966], [0.313, 2.991, 19.1], [10.611, 6.577, 19.447], [6.092, 8.663, 19.138], [4.963, 1.416, 23.444], [4.179, 4.881, 19.714], [10.254, 6.657, 21.504], [5.003, 6.662, 21.484], [3.969, 6.982, 17.658], [1.153, 1.233, 19.399], [8.845, 4.913, 21.988], [2.29, 0.277, 15.567], [8.844, 1.413, 21.988], [1.012, 6.658, 23.083], [7.73, 6.665, 21.693], [6.253, -0.335, 23.076], [4.962, 8.414, 23.44], [4.104, 1.108, 15.954], [1.014, 3.156, 23.083], [2.474, -0.343, 21.683], [5.002, 3.16, 21.488], [9.234, 3.425, 17.573], [7.584, 5.095, 16.366], [6.147, 1.148, 19.183], [6.254, 3.164, 23.076], [9.541, 0.526, 15.217], [9.202, 6.628, 17.912], [7.402, 4.915, 23.505], [3.736, 1.416, 19.896], [2.476, 3.16, 21.686], [10.217, 8.413, 23.46], [0.72, 6.638, 14.619], [9.013, 4.942, 19.868], [2.164, 1.406, 23.5], [9.338, 6.056, 14.735], [6.254, 6.664, 23.073], [7.976, -0.314, 17.517], [4.158, 10.115, 17.406], [4.84, 6.824, 19.412], [4.818, 2.967, 19.217], [0.732, 4.455, 15.293], [3.594, 1.409, 21.969], [7.405, 1.416, 23.51], [7.726, -0.334, 21.694], [4.677, -0.325, 19.315], [7.402, 8.416, 23.506], [3.592, 4.912, 21.968], [7.744, 1.623, 18.192], [2.474, 6.66, 21.681], [8.844, 8.415, 21.987], [6.704, 6.332, 18.73], [9.058, 8.558, 19.797], [6.362, 5.908, 13.913], [5.001, -0.337, 21.487], [10.222, 1.407, 23.457], [10.252, -0.347, 21.501], [7.777, 8.266, 18.231], [7.469, 10.098, 15.412], [7.592, 6.913, 14.938], [0.427, 0.467, 11.42], [1.155, 8.245, 19.516], [5.47, -0.225, 15.292], [7.938, 4.99, 18.278], [3.743, 8.443, 19.925], [4.329, 2.46, 17.363], [4.912, 8.542, 16.229], [10.659, 9.67, 17.416], [0.582, 10.078, 15.683], [10.128, 3.975, 10.244], [6.94, 8.174, 16.322], [2.611, 2.699, 14.816], [4.893, 4.825, 14.689], [9.238, 1.313, 13.375], [7.229, 1.764, 16.19], [7.296, 0.953, 13.797], [2.785, 5.98, 10.789], [7.07, 9.545, 11.695]]}, "run_times": ["melt and quench of 2 cells with the learned potential PET-MAD, 64 runs (163 atoms): 2,509 to 5,820 s each on 4 vCPUs (AMD EPYC, Intel Xeon).", "r²SCAN relaxation, 128 runs (163 atoms): 96 to 949 s each on 16 vCPUs (AMD EPYC, Intel Xeon).", "HSE06 single point, 4 runs (163 atoms): 372 to 1,101 s each on 16 vCPUs (AMD EPYC, Intel Xeon)."]}